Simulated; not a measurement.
{"material": "amorphous La₄₉Hf₃₁Al₂₀ oxide", "nominal_atomic_percent": {"Al": 7.53, "Hf": 11.68, "La": 18.46, "O": 62.34}, "how_its_cells_were_made": "The learned potential PET-MAD-S 1.6 cooled 6 melts of about 100 atoms (starting temperature 4300 to 4500 K) at 95 to 98 K/ps, with its pressure corrected to DFT's, to 45% of their starting temperature, and then to 300 K in a few ps. VASP, in r²SCAN+rVV10 without spin, then relaxed each glass's atoms and volume at 0 K. Springs kept the hot anions from pairing. So fast a quench leaves more disorder than a real glass has, and the composition may really crystallise or unmix.", "cells": 6, "density": {"method": "The volume that VASP's r²SCAN+rVV10 gave after the learned potential's quench.", "known_error": "It was 4% from the measured density (root mean square) in 45 oxide glasses and dense films.", "g_per_cm3": 6.72}, "thermal_conductivity": {"method": "Calculated by the harmonic theory of Allen and Feldman, in r²SCAN+rVV10 without spin, by our plane-wave PAW DFT code. That relaxed each cell's atoms again at its volume, to 0.003 eV/Å, and found its force constants by perturbation theory, at 500 eV and Γ. They were interpolated to 4×4×4 wavevectors, with the long-ranged forces of the Born charges. A mode's diffusivity sums its couplings to the others by the heat flux, and we gave that sum's delta function a Gaussian's standard deviation of 0.96 to 1 meV, which is four spacings of the lower half of the modes. The modes have Bose–Einstein statistics, and the structure is frozen at every temperature. Anharmonicity, the long free paths of sound waves, any electrons' heat and a film's interfaces are left out.", "known_error": "It usually reads low, and it failed its check on films. For about 55 bulk oxide glasses at room temperature, it gave a median 0.8 of the measured value, and 0.65 to 1.1 for eight in ten. About a quarter of those were measured as diffusivities, which we multiplied by our own heat capacities. For 19 oxide and nitride films the median was 0.8 too, but that range was 0.5 to 1.6, and it predicted the changes between one laboratory's films no better than assuming none. In–Zn and In–Ga–Zn oxides read 0.45 to 0.75, and no oxide of Hf or Zr could be checked. Other temperatures are nearly unchecked, and the cold values can be much lower still, as Si₃N₄'s was at 100 K.", "numerical_tests": "In tests on three to fourteen oxide cells each, other k-points, a higher cutoff or HSE06 moved the value at 300 K by under 2%. Twice the atoms moved Al₂O₃'s by 2%, and SiO₂'s by −1 ± 8%. VASP's force constants, with our own sum, agreed within 3% in two cells.", "cautions": ["Some of these results are doubtful; see the notes after them."], "at_300_k_w_per_m_k": 0.743, "its_standard_error_over_the_cells": 0.01, "by_cell_at_300_k_w_per_m_k": {"1": 0.728, "2": 0.719, "3": 0.736, "4": 0.75, "5": 0.73, "6": 0.795}, "thermal_diffusivity_at_300_k_mm2_per_s": 0.331, "by_temperature_w_per_m_k": {"100 K": 0.395, "150 K": 0.532, "200 K": 0.629, "250 K": 0.696, "300 K": 0.743, "400 K": 0.8, "500 K": 0.831, "600 K": 0.849}, "notes_on_the_results": {"cautions": ["In cell 6, the Bragg reflections are near or over our limit for a glass, so there may be some crystalline order.", "In cell 4, some interpolated modes away from Γ are imaginary, and are left out."]}}, "minimum_thermal_conductivity": {"method": "Cahill and Pohl's formula, for comparison, with the speeds of sound from Voigt's averages of VASP's r²SCAN+rVV10 elastic constants. For those a learned potential proposed how the ions follow a strain.", "known_error": "For about 75 oxides and nitrides, the value at 300 K was a median 1.0 times the measured one, and 0.7 to 1.6 for eight in ten. Such cells' Young's moduli average about a fifth under the measured ones, so the speeds are probably a tenth low.", "longitudinal_and_transverse_speeds_km_per_s": [4.63, 2.33], "at_300_k_w_per_m_k": 0.8, "at_high_temperature_w_per_m_k": 0.87}, "thermodynamics": {"method": "Our harmonic sums over the same r²SCAN+rVV10 modes of our DFT code, at constant volume.", "known_error": "They weren't checked against measurements. They leave out anharmonicity, expansion, the glass transition and the configurational entropy.", "heat_capacity_j_per_g_k": {"100 K": 0.154, "150 K": 0.221, "200 K": 0.271, "250 K": 0.307, "300 K": 0.334, "400 K": 0.367, "500 K": 0.386, "600 K": 0.397}, "vibrational_entropy_at_300_k_j_per_k_and_mole_of_atoms": 22.3, "zero_point_energy_mev_per_atom": 62.7}, "vibrations": {"method": "Our sums over the same harmonic r²SCAN+rVV10 modes and Allen–Feldman diffusivities of our DFT code, with the cells pooled. A participation ratio is 1 where all atoms share a mode's energy equally.", "known_error": "They weren't checked against measurements. In four cells of various glasses, VASP's wavenumbers agreed within about 5 cm⁻¹ (root mean square). So small a cell describes the lowest band poorly, and overstates a localised mode's participation ratio.", "columns": ["per cent of the modes", "their mean diffusivity in mm²/s", "per cent of the conductivity at 300 K", "their mean participation ratio at Γ", "per cent of the infrared intensity at Γ, by the Born charges of every cell"], "by_wavenumber_per_cm": {"0 to 50": [2.6, 0.726, 7.3, 0.2, 0.3], "50 to 100": [10.0, 0.458, 17.5, 0.24, 1.7], "100 to 150": [11.3, 0.374, 15.8, 0.28, 3.6], "150 to 200": [9.5, 0.291, 10.1, 0.35, 6.3], "200 to 250": [8.4, 0.255, 7.5, 0.4, 9.1], "250 to 300": [8.2, 0.285, 7.8, 0.37, 14.7], "300 to 350": [7.7, 0.319, 7.7, 0.35, 13.3], "350 to 400": [6.8, 0.321, 6.5, 0.34, 9.4], "400 to 450": [6.6, 0.303, 5.5, 0.32, 8.3], "450 to 500": [6.1, 0.307, 4.7, 0.31, 7.1], "500 to 550": [5.0, 0.303, 3.6, 0.29, 5.6], "550 to 600": [4.1, 0.294, 2.6, 0.25, 4.3], "600 to 650": [3.0, 0.236, 1.4, 0.21, 3.5], "650 to 700": [2.8, 0.173, 0.8, 0.16, 3.0], "700 to 750": [3.1, 0.116, 0.6, 0.12, 3.2], "750 to 800": [2.4, 0.116, 0.4, 0.09, 2.8], "800 to 850": [1.7, 0.139, 0.3, 0.08, 2.6], "850 to 900": [0.6, 0.074, 0.0, 0.04, 1.1], "900 to 950": [0.1, 0.029, 0.0, 0.02, 0.3]}}, "dielectric_response": {"method": "Perturbation theory in r²SCAN+rVV10 by our DFT code, on a shifted 2×2×2 mesh, with the ions' part from the harmonic modes at Γ. One soft mode can dominate that part in a cell, so these are medians over every cell.", "known_error": "These weren't themselves checked against measurements. In 356 oxide cells both constants were a median 2% above those of a method in VASP, whose static constant erred by about 25% against measured oxides. That one was 1.6 to 1.8 times too high for five of nine films with much La or Zr, and only 0.4 to 0.6 of the four highest measured constants, those of Nb₂O₅, SrTa₂O₆, LaLuO₃ and a bismuth borate.", "electronic_dielectric_constant": 4.01, "static_dielectric_constant": 22.4, "mean_born_charges_e": {"Al": 2.75, "Hf": 4.68, "La": 4.13, "O": -2.44}}, "run_times": ["r²SCAN+rVV10 relaxation, perturbation theory with a field and Allen–Feldman sums in our DFT code, 6 runs (98 to 101 atoms): 688 to 881 s each on 16 vCPUs (AMD EPYC)."]}